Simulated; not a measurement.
{"formula": "KBrCl3", "space_group": "P1", "property": "effective masses", "method": {"name": "r²SCAN+rVV10 without spin–orbit coupling or phonons, as the bare bands' conductivity masses, averaged over each edge's carriers at 300 K", "program": "The DFT code and BoltzTraP2 26.3.1", "known_error": "We have no test on bands as narrow as its holes', whose masses depend strongly on the functional, and whose real carriers often hop as small polarons, while in our tests the electrons' masses of 12 semiconductors were 8% off HSE06's."}, "notes": ["A carrier's mass is the harmonic mean over directions.", "The distance to the next band is the least at one k-point, among the states within 0.1 eV of the edge.", "Values are capped at 50 mₑ. A heavier mass is only rough, and the interpolation's noise can make it far too light.", "Coordinates of k are in the reciprocal axes of the conventional cell.", "The remaining notes are on the crystal's structure and ground state.", "The gap of a halide in r²SCAN+rVV10 is typically 25 to 35% too narrow, by our tests."], "structure": {"cell": {"a": 5.246, "b": 6.931, "c": 8.326, "alpha": 97.97, "beta": 90.19, "gamma": 100.09}, "sites": [["K", "1a", 0, 0, 0], ["K", "1a", 0.4759, 0.6451, 0.4805], ["Br", "1a", 0.4095, 0.1243, 0.3251], ["Br", "1a", 0.7588, 0.2829, 0.7333], ["Cl", "1a", 0.005, 0.8799, 0.3607], ["Cl", "1a", 0.2345, 0.6331, 0.1217], ["Cl", "1a", 0.4425, 0.476, 0.9551], ["Cl", "1a", 0.5039, -0.0321, 0.7869], ["Cl", "1a", 0.7858, 0.3343, 0.2754], ["Cl", "1a", 0.9763, 0.6008, 0.6947]], "relaxed_in": "r²SCAN+rVV10", "starting_structure": "a calculated one from the Open Quantum Materials Database"}, "values": {"electron_mass_mₑ": 1.4, "electron_masses_by_direction_mₑ": {"along [110]": 0.46, "at 21° from [1−1−1]": "over 50", "at 21° from [1−11]": "over 50"}, "electron_density_of_states_mass_mₑ": 7.2, "effective_density_of_conduction_states_at_300_K_per_cm3": 4.9e+20, "conduction_bottom_at": "zone-boundary point k = (0, 0.5, 0)", "distance_to_the_next_conduction_band_eV": 0.09, "hole_mass_mₑ": 4.2, "hole_masses_by_direction_mₑ": {"at 3° from a": 1.6, "at 7° from b": 14, "normal to the ab plane": 33}, "hole_density_of_states_mass_mₑ": 9.3, "effective_density_of_valence_states_at_300_K_per_cm3": 7.1e+20, "valence_top_at": "zone-boundary point k = (0.5, 0, 0)", "distance_to_the_next_valence_band_eV": 0.03}, "ground_state": {"method": "r²SCAN+rVV10", "program": "dft", "energy_above_hull_meV_per_atom": 25, "magnetic_order": "none"}, "notes_on_the_results": {"notes": ["Electrons, whose edge lies at the zone-boundary point k = (0, 0.5, 0): 0.46 mₑ along [110], 88 at 21° from [1−1−1] and 130 at 21° from [1−11], with a harmonic mean of 1.38. Their density-of-states mass, with all bands and valleys, is 7.22 mₑ. At the edge's own wavevector, the next band lies 0.18 eV higher. Among the states within 0.1 eV of the edge, that vertical distance falls to about 0.09 eV."]}, "run_times": {"this_property": ["r²SCAN+rVV10 single point with band energies, 5 runs (10 atoms, 36 k-points): from 8 s (bands at 273 k-points) to 28 s (bands at 320 k-points) on 16 vCPUs, summing to 74 s.", "r²SCAN+rVV10 single point with band energies (10 atoms, 36 k-points, bands at 1 k-point): 17 s on 4 vCPUs (Intel Xeon).", "BoltzTraP2, band interpolation and Boltzmann transport (10 atoms, 7 bands, 642 irreducible k-points): 11 s on 4 vCPUs (Intel Xeon).", "Together these used 22 vCPU-minutes."]}}